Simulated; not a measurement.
{"formula": "W2(PO4)3", "space_group": "R-3", "property": "electric field gradients and quadrupole couplings", "method": {"name": "r²SCAN+U (U = 3 eV on W)", "program": "dft", "known_error": "In our tests on 74 crystals, none a known magnet or with a U, 83 quadrupole couplings lay typically 10% from the measured ones, but small ones can be far off, and in four salts with nearly degenerate d orbitals Fe's Mössbauer splittings were mostly 1.6 to 3 times too large."}, "notes": ["The gradients are for atoms at rest. Vzz is the tensor's principal value of largest size. A coupling is the size of eQVzz/h, for the isotope's tabulated quadrupole moment Q (Stone, IAEA, INDC(NDS)-0833, 2021). A site's number counts its element's sites in the structure's order.", "Spin–orbit coupling is left out, which can move the gradients at and beside W. In our tests it moved some heavy elements' by next to nothing, and Bi's in Bi₂Se₃ by over half.", "We haven't compared a gradient at W1 and W2 with measurement, so the known error doesn't cover it.", "The gradients are those of the magnetic state, whose order, uneven filling of the orbitals or slight distortion can give a site a gradient or an asymmetry that the structure's symmetry forbids. Where it makes a site's atoms differ, the largest is given. An NQR line leaves out the hyperfine field of that order, which would split it.", "The remaining notes are on the crystal's structure and ground state.", "The gap in r²SCAN+U may be too narrow, but a U on Mo or W can also open a gap in a crystal that is really a metal.", "The magnetic orders were compared without spin–orbit coupling, which is strong on W, and can change which is lowest.", "r²SCAN+U can choose the wrong magnetic order, or give one to a crystal that really has none."], "caution": "The crystal's structure or ground state is in some doubt; see the notes after the results.", "structure": {"cell": {"a": 8.573, "c": 22.267}, "sites": [["W", "6c", 0, 0, 0.1421], ["W", "6c", 0, 0, 0.3549], ["P", "18f", 0.0019, 0.2835, 0.7504], ["O", "18f", -0.0028, 0.8131, 0.9082], ["O", "18f", 0.0085, 0.8137, 0.1901], ["O", "18f", 0.07, 0.2216, 0.4059], ["O", "18f", 0.0682, 0.212, 0.7]], "relaxed_in": "r²SCAN+U (U = 3 eV on W)", "starting_structure": "a calculated one from the Materials Project"}, "values": {"sites": {"W1": {"Vzz_1e21_V_per_m2": -33.1, "asymmetry": 0.0}, "W2": {"Vzz_1e21_V_per_m2": 34.6, "asymmetry": 0.0}, "P": {"Vzz_1e21_V_per_m2": 2.1, "asymmetry": 0.52}, "O1": {"Vzz_1e21_V_per_m2": 10.5, "asymmetry": 0.22, "Vzz_axis": "towards a neighbouring P", "isotope": "17O", "quadrupole_coupling_size_MHz": 6.5, "highest_NQR_line_MHz": 1.93}, "O2": {"Vzz_1e21_V_per_m2": 10.7, "asymmetry": 0.14, "Vzz_axis": "towards a neighbouring P", "isotope": "17O", "quadrupole_coupling_size_MHz": 6.6, "highest_NQR_line_MHz": 1.97}, "O3": {"Vzz_1e21_V_per_m2": 10.7, "asymmetry": 0.18, "Vzz_axis": "towards a neighbouring P", "isotope": "17O", "quadrupole_coupling_size_MHz": 6.6, "highest_NQR_line_MHz": 1.97}, "O4": {"Vzz_1e21_V_per_m2": 10.5, "asymmetry": 0.13, "Vzz_axis": "towards a neighbouring P", "isotope": "17O", "quadrupole_coupling_size_MHz": 6.48, "highest_NQR_line_MHz": 1.94}}}, "ground_state": {"method": "r²SCAN+U", "program": "dft", "energy_above_hull_meV_per_atom": 6, "magnetic_order": "antiferromagnetic"}, "notes_on_the_results": {"notes": ["By Löwdin's projections, O1's p orbital along the axis of Vzz holds 1.53 electrons, and the two across it 1.76 each on average; O2's p orbital along the axis of Vzz holds 1.53 electrons, and the two across it 1.77 each on average; O3's p orbital along the axis of Vzz holds 1.54 electrons, and the two across it 1.78 each on average. These counts move charge from anions to cations, so they compare only between sites with like neighbours, and to about 0.03 electron. In our tests such counts followed large changes of a gradient, but not always those of about 10%.", "The remaining notes are on the crystal's structure and ground state.", "The electrons with a U may settle in several states, and this is the lowest that a search found in this cell."]}, "run_times": {"this_property": ["r²SCAN+U single point with electric field gradients (34 atoms, 98 k-points, spin-polarised): 52 s on 16 vCPUs (AMD EPYC).", "r²SCAN+U single point (34 atoms, 98 k-points, spin-polarised): 54 s on 16 vCPUs (AMD EPYC).", "Together these used 28 vCPU-minutes."]}}